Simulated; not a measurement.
{"formula": "GeO2", "space_group": "P4_2/mnm", "property": "a calculation that gave no result", "of": {"calculation": "a search for hops in a learned potential", "settings": {"ion": "O", "by": "interstitial"}}, "method": {"name": "a search for hops in a learned potential, for the crystal as relaxed in r²SCAN", "program": "UPET 0.3.1, and the DFT code"}, "notes": ["The remaining notes are on the crystal's structure and ground state.", "The gap in r²SCAN is typically 20 to 30% too narrow, by our tests."], "structure": {"cell": {"a": 4.411, "c": 2.87}, "sites": [["Ge", "2a", 0, 0, 0], ["O", "4f", 0.306, 0.306, 0]], "relaxed_in": "r²SCAN", "starting_structure": "a calculated one from the Materials Project"}, "ground_state": {"method": "r²SCAN", "program": "dft", "energy_above_hull_meV_per_atom": 0, "magnetic_order": "none"}, "notes_on_the_results": {"notes": ["No barrier is given for interstitial O, since the learned potential PET-MAD lets the extra O bond to another, as a neutral atom would and an ion wouldn't, so it may have missed the ion's own hops. So DFT had no sound path to calculate. The search ran in the learned potential PET-MAD, in a supercell of 72 atoms that repeats every 8.8 Å, with the crystal's lattice held. The interstitial and its saddles were then relaxed again in a cell of 288 atoms (12.5 Å), whose energies are given. The potential has no notion of charge. The interstitial can rest in several forms. Form A is at (0.21, 0.42, 0.18), with 1 Ge at 1.77 Å and 1 O at 1.45 Å. Form B, which is 0.22 eV higher, is at (0.10, 0.35, 0.00), with 1 Ge at 1.79 Å and 1 O at 1.41 Å. Energies are counted from the interstitial's lowest form. The interstitial's lowest hops are one from form A to form A, in which 2 atoms move together, by 0.84 and 0.84 Å, with its saddle at 0.03 eV; one from form A to form B, in which 2 atoms move together, by 0.92 and 0.84 Å, at 0.28 eV; one from form B to form B, in which 2 atoms move together, by 0.92 and 0.92 Å, at 0.28 eV; one from form A to form A, in which 2 atoms move together, by 2.57 and 0.84 Å, at 0.29 eV; another from form A to form A, in which 2 atoms move together, by 0.84 and 0.84 Å, at 0.29 eV. Of 40 candidate hops, 24 were followed to a saddle. The search dropped 12 of the 40 beforehand, for lying over about 5 eV halfway or for sliding to another resting place. As the potential relaxes them, without DFT, the hops that it followed to a saddle cross the crystal in all three directions at 0.29 eV. That figure doesn't count as a value. Every barrier, place, length and energy here, but the perfect crystal's, comes from structures that the learned potential relaxed and DFT didn't. In the supercell the potential has 0.28 eV for the saddle that limits its own easiest path, and on the same structures, with no atom moved, a second potential, PET-OMat, has 0.28 eV.", "The remaining notes are on the crystal's structure and ground state.", "The crystal's relaxation began in space group Pnnm with 6 atoms in the primitive cell, and ended within 0.03 Å of the higher symmetry of space group P4_2/mnm."]}, "run_times": {"this_calculation": ["The learned potential PET-MAD, relaxations and nudged elastic bands for an interstitial's hops, then single points of the smaller cell in PET-OMat (73 atoms, at least 24 paths, minima and saddles relaxed again with 289 atoms): 2.9 h on 16 vCPUs (Intel Xeon)."]}}